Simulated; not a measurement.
{"formula": "CdNp4O12", "space_group": "C2/m", "property": "orbital make-up of the electronic states", "method": {"name": "r²SCAN+U (U = 1 eV on Np), with Löwdin's projections of the states", "program": "dft", "known_error": "We haven't tested it with a U on an f shell, and without a U another choice of orbitals often changes a share by 10 to 60% of itself, and typically moves a centre by 0.1 eV, or by 0.3 for an early metal's d and 0.7 for a metal's p."}, "notes": ["The DFT code projects the states on free atoms' orbitals, made orthogonal by Löwdin's method, and our own script averages over energy, so counts and shares are approximate.", "A shell's centre is the mean energy of the middle 80% of its filled states, over all its element's atoms, and its marks are the means around their 10% and 90% points. Its count includes its share of the bonds, so a formally empty shell has one too.", "What a shell has below the lowest energy that is counted, as in the 2s bands of N, O and F, is left out, so its count can be short.", "In our tests against measurement (in arXiv:1505.05245 and arXiv:2007.11150), r²SCAN put the d states of Zn and Cd 1.6 to 3.2 eV too high.", "Energies are from the valence-band top, and states are counted down to −12 eV, or −17 for Cd 4d. A shell may have gaps between its marks, so its centre is a mean and needn't be a level. Weight in a distant band can pull a mark far out, and the centre too.", "The U lowers the filled states of the shell that it acts on and raises the empty ones, so these figures depend on its size.", "In reality the 5f states of Np are much changed by spin–orbit coupling and by correlation, which are left out, so their figures are only a rough guide.", "The shares of the highest filled and the lowest empty state are means over any states that are degenerate with them. Those within 0.3 eV can differ, since a flatter band nearby can outweigh that state.", "The rest of the states lies in shells that aren't named, such as most elements' outer s, or in no orbital, as between the atoms. Most metals' empty p shells aren't projected on, so their neighbours' counts and shares take in part of that weight.", "The d shell of Np is wide enough to take in part of the neighbours' states, so its weight in the filled states can be too high.", "The remaining notes are on the crystal's structure and ground state.", "The ground state's moments on neptunium are the spins alone, without the orbital moments that spin–orbit coupling brings. The real moments on neptunium, and their order, may be quite different, or they may vanish.", "With spin–orbit coupling a gap in r²SCAN+U is usually too narrow, so it needn't be nearer the real one than the gap without.", "r²SCAN+U can choose the wrong magnetic order, or give one to a crystal that really has none.", "With a U, an order of the f orbitals can distort a crystal far more than it really does."], "caution": "The crystal's structure or ground state is in some doubt; see the notes after the results.", "structure": {"cell": {"a": 11.361, "b": 8.072, "c": 8.168, "beta": 133.25}, "sites": [["Cd", "2a", 0, 0, 0], ["Np", "4e", 0.25, 0.25, 0], ["Np", "4f", 0.25, 0.25, 0.5], ["O", "4i", 0.2808, 0, 0.5702], ["O", "4i", 0.2928, 0, 0.005], ["O", "8j", 0.0122, 0.1918, 0.8103], ["O", "8j", 0.2176, 0.2893, 0.7205]], "relaxed_in": "r²SCAN+U (U = 1 eV on Np)", "starting_structure": "a calculated one from the Alexandria database"}, "values": {"filled_shells": {"Cd 4d": {"electrons_per_atom": 9.9, "centre_eV": -7.59, "lower_mark_eV": -7.7, "upper_mark_eV": -6.6}, "Np 6d": {"electrons_per_atom": 1.5, "centre_eV": -3.85, "lower_mark_eV": -5.1, "upper_mark_eV": -2.3}, "Np 5f": {"electrons_per_atom": 3.5, "centre_eV": -1.92, "lower_mark_eV": -3.6, "upper_mark_eV": -0.4}, "O 2p": {"electrons_per_atom": 4.5, "centre_eV": -2.82, "lower_mark_eV": -4.6, "upper_mark_eV": -1.4}}, "shares_within_0.3_eV_of_the_valence_band_top_percent": {"Np 5f": 73, "O 2p": 23, "Np 6d": 1, "the rest": 2}, "shares_within_0.3_eV_of_the_conduction_band_bottom_percent": {"Np 5f": 92, "O 2p": 5, "Np 6d": 1, "the rest": 2}, "shares_of_the_highest_filled_state_percent": {"Np 5f": 66, "O 2p": 30, "the rest": 3}, "shares_of_the_lowest_empty_state_percent": {"Np 5f": 91, "O 2p": 4, "the rest": 5}}, "ground_state": {"method": "r²SCAN+U", "program": "dft", "energy_above_hull_meV_per_atom": 88, "magnetic_order": "antiferromagnetic"}, "notes_on_the_results": {"notes": ["The remaining notes are on the crystal's structure and ground state.", "The crystal's relaxation began in space group Immm with 17 atoms in the primitive cell, and didn't keep that symmetry.", "The electrons with a U may settle in several states, and this is the lowest that a search found in this cell."]}, "run_times": {"this_property": ["r²SCAN+U single point with density of states (17 atoms, 5×5×5 k-mesh, 10×10×10 k-mesh for the density of states, spin-polarised): 1.8 min on 16 vCPUs (AMD EPYC)."]}}